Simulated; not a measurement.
{"formula": "GdPuMn2As2O2", "space_group": "P4mm", "property": "magnetic ground state among collinear orders", "method": {"name": "r²SCAN", "program": "dft", "known_error": "On compounds of Ce, Yb and the actinides in our tests, it told rightly whether a magnet has a net moment or is an antiferromagnet in 29 of 41, and gave moments to 30 of 43 that have no magnetic order."}, "notes": ["The moments are spins alone, and a site's is that within a sphere whose radius is about 0.4 of its atom's shortest bond.", "The values with spin–orbit coupling rest on a further run, with no atom moved and the spins started along c. All the others leave it out. A small change in an actinide's spin doesn't show that the coupling matters little.", "A partly filled 5f shell has several states in r²SCAN, and a calculation can end in one that is up to 0.1 eV per atom above the lowest, with another gap and another ranking of the magnetic orders. In our tests, r²SCAN's volumes for metals with moments on plutonium ran from 6% too small to 10% too large.", "The moments on plutonium are the spins alone, without the orbital moment, which opposes the spin and is usually as large or larger. The real moments on plutonium, and their order, may be quite different, and in many such metals they vanish. With five 5f electrons plutonium's real moment is about 1 μB at most, and with six it is zero, so a larger spin here doesn't mean a larger real moment.", "The ground state's two gaps alone don't show whether spin–orbit coupling has inverted the bands.", "r²SCAN can give a metal moments that are too large, or that the real one lacks, and can choose the wrong order."], "caution": "Some of these results are doubtful; see the notes after them.", "values": {"magnetic_order": "ferrimagnetic", "kind_of_order_is_decided_in_this_method": false, "net_moment_μB_per_formula_unit": 2.0, "magnetisation_T": 0.16, "site_moments_μB": {"Gd": 6.83, "Pu": -4.35, "Mn": [3.79, -3.79]}, "spin_polarisation_at_fermi_level_percent": -100, "whole_band_gap_of_the_insulating_spin_eV": 0.73, "with_spin_orbit": {"sizes_of_spin_moments_μB": {"Gd": 6.81, "Pu": 4.15, "Mn": 3.8}, "net_spin_moment_μB_per_formula_unit": 2.14}, "without_it_on_the_same_k_points": {"sizes_of_spin_moments_μB": {"Gd": 6.83, "Pu": 4.35, "Mn": 3.8}, "net_spin_moment_μB_per_formula_unit": 2.0}, "list_of_orders_from_another_structure_or_filling": [{"order": "the ground state's order (spins opposed in all of the Mn–Mn pairs at 2.84 Å, half of the Mn–Pu pairs at 3.77 Å and all of the Gd–Pu pairs at 3.66 Å)", "energy_meV_per_magnetic_atom": -221}, {"order": "spins opposed in all of the Mn–Mn pairs at 2.84 Å, half of the Mn–Pu pairs at 3.77 Å and none of the Gd–Pu pairs at 3.66 Å", "energy_meV_per_magnetic_atom": -218}, {"order": "spins opposed in half of the Mn–Mn pairs at 2.84 Å, half of the Mn–Pu pairs at 3.77 Å and half of the Gd–Pu pairs at 3.66 Å", "energy_meV_per_magnetic_atom": -195}, {"order": "Gd opposed to Pu and Mn (spins opposed in none of the Mn–Mn pairs at 2.84 Å, none of the Mn–Pu pairs at 3.77 Å and all of the Gd–Pu pairs at 3.66 Å)", "energy_meV_per_magnetic_atom": -13.3}, {"order": "parallel spins", "energy_meV_per_magnetic_atom": 0}, {"order": "Gd and Pu opposed to Mn (spins opposed in none of the Mn–Mn pairs at 2.84 Å, all of the Mn–Pu pairs at 3.77 Å and none of the Gd–Pu pairs at 3.66 Å)", "energy_meV_per_magnetic_atom": 15.5}, {"order": "Gd and Mn opposed to Pu (spins opposed in none of the Mn–Mn pairs at 2.84 Å, all of the Mn–Pu pairs at 3.77 Å and all of the Gd–Pu pairs at 3.66 Å)", "energy_meV_per_magnetic_atom": 18.3}]}, "structure": {"cell": {"a": 4.002, "c": 8.85}, "sites": [["Gd", "1a", 0, 0, 0], ["Pu", "1b", 0.5, 0.5, 0.2609], ["Mn", "2c", 0.5, 0, 0.6258], ["As", "1a", 0, 0, 0.451], ["As", "1b", 0.5, 0.5, 0.7992], ["O", "2c", 0.5, 0, 0.1228]], "relaxed_in": "r²SCAN", "starting_structure": "a calculated one from the Open Quantum Materials Database"}, "ground_state": {"method": "r²SCAN", "program": "dft", "energy_above_hull_meV_per_atom": 0}, "notes_on_the_results": {"notes": ["By their coarse meshes of k-points, the list's energies can be several meV off.", "The runs in the list of orders had another structure, spin state or filling of the orbitals than the ground state, so their energies don't measure the coupling of its spins.", "The polarisation is averaged over about 0.1 eV, and is negative since it favours the minority spin.", "Pu and Mn spins are opposed in all of the Mn–Mn pairs at 2.83 Å and in half of the Mn–Pu pairs at 3.80 Å.", "This is the lowest state found from 13 collinear starts. The list's distances and energies, per Gd or Pu or Mn atom, are from rougher runs with fewer k-points, on the structure to which parallel spins first relaxed. With the full k-points, this state lies 223 meV per Gd or Pu or Mn atom below parallel spins. The list leaves out further states, from −172 up.", "Parallel spins gain 6.5 meV per Gd or Pu or Mn atom by a distortion that changes the crystal's symmetry, to which an opposed order led, and the comparison allows for that. Much of that gain may come from another filling of the f orbitals, and not from the atoms' moves.", "It is a half-metal, with its gap in the majority spin. DFT can miss strong correlation in the 5f bands of plutonium, so the real states at the Fermi level may be quite different.", "The ground state's bands, in r²SCAN, touch or overlap only slightly, and that functional can close a real gap.", "Its orders lie further apart than couplings of spins could put them, mostly by their fillings of the 5f orbitals, so the order is in doubt."]}}